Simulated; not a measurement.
{"film": "amorphous InGaZnO₄", "defect": "one added H", "method": "Plane-wave PAW DFT in VASP 6.6.1, with the potentials In_d, Ga_d_GW, Zn, O and H, at 450 eV, in a periodic amorphous cell of about 72 metal atoms, made self-consistent at the one k-point (¼, ¼, ¼). Each run begins with a rough one in PBEsol, which in a charged cell gives a BRMIX warning, as it starts from neutral atoms. Every run is a single point at a structure that r²SCAN relaxed in our DFT code, in a cell that a learned potential had quenched. A defect's structure is a minimum from a search about one site. It needn't be the lowest there, nor its charge the stable one. The cell has one defect for about 100 O, and a uniform background cancels any charge. Its O are matched to the perfect film's by the least movement, which also names any vacant site, and a distance from the defect is from the nearest of that site and its H. r²SCAN and LAK are meta-GGAs, and HSE06 is a screened hybrid. A shift is a core electron's binding energy, as XPS sees it, less its element's mean in the perfect cell. An initial-state shift has no hole, and is that of the depth of r²SCAN's 1s level, for the metals too. A shift with the hole comes from the cost in total energy of taking an electron from one atom's O 1s, In 3d, Ga 2p or Zn 2p shell and out of the cell, while the valence electrons relax, without spin, and the atoms and the other core electrons are held. That cost less the 1s level's depth is set against its mean over eight O, or two atoms of that metal, drawn at random from the perfect cell, and the difference is added to the initial-state shift. A defect's cell is aligned with the perfect one on the levels of the half of the atoms that lie furthest from the defect. The atoms described are any hydroxyl's O, the nearest metal to any H on metal and, where electrons are trapped, the nearby metal or pair of metals whose spheres gain most s electrons in r²SCAN. Beside an H, those must also match the metals that hold the electrons in our DFT code. If that leaves no O or no metal, the most changed one is added, which is that within 4 Å whose 1s level the defect moves most, up or down. In, Ga and Zn count as bonded to O within 2.65, 2.35 and 2.5 Å, and to H within 2.45, 2.2 and 2.25, and H to O within 1.3.", "film's_making": "The film is modelled by 8 cubic, periodic and stoichiometric cells of 168 atoms, with no surface and no hydrogen of their own. A learned potential cooled each from a melt, at 10 K/ps from 1,900 to 700 K, at no pressure. r²SCAN relaxed the cells to zero pressure, though a cube keeps a shear stress of about 1 GPa, and aged them: it put a vacancy (neutral, and +2) or a proton at each O, or a hydride beside each metal atom, relaxed, undid that and relaxed again, and kept any form that was over 0.04 eV lower with no O–O or metal–metal bond. A wider search can still find lower ones. A sputtered or ALD film isn't made so, and its structure may differ.", "known_errors": "An initial-state shift can have the wrong sign beside a defect: in our first 450 or so defects, r²SCAN's hole added 0.4 to 1.0 eV at a hydroxyl, and took 0.3 to 1.0 eV from a metal with trapped electrons, 0.2 ± 0.1 from a hydride's metal and 0.1 ± 0.2 from an O beside a vacancy. Beside a charged defect that was alone, with no free carriers, the shifts would be roughly 0.2 eV higher for each positive charge and lower for each negative one, which can be 100% of them, and that isn't added. The few drawn atoms leave the zero of the shifts with a hole unsure by about 0.04 eV, or 8% of a shift of 0.5 eV. In five defects' cells, a cutoff of 600 eV or four k-points moved r²SCAN's shifts by at most 0.01 eV, or 2% of their mean size. Between gases, such shifts were within about 5% of those of PySCF with all electrons, though each metal had only two or three gases. No larger cell was tried, and no second code has repeated a film.", "lab_check": "Against hydroxyls' measured O 1s shifts in eight crystalline hydroxides and oxyhydroxides, r²SCAN's were 14% (0.16 eV) off on average, mostly too small, which passes our bar of 25%. LAK's and HSE06's were 12% off. In amorphous InGaZnO₄, ZnGa₂O₄ and ZnAl₂O₄, seven separations of O 1s from a metal's line, less the same in that metal's own oxide, were 92% (0.23 eV) off in r²SCAN, which misses that bar, though the sources themselves scatter by 0.1 to 0.3 eV. The shifts of metal–metal bonds in GaSe and InSe had the right sign and were 33% too small, but are too few for a test. No shift at a vacancy or a hydride was checked.", "series": "XPS shifts: added H atoms in amorphous InGaZnO₄", "cell": {"name": "cell 1, site 162", "atoms_with_no_defect": "In24 Ga24 Zn24 O96", "side_Å": 12.93, "film's_density_g/cm³": 5.84}, "charge": "−1", "hydrogen_is": "a hydroxyl", "atoms_within_4_Å_of_the_defect_or_described_below,_by_their_numbers_in_this_cell,_xyz_in_Å": "H 168: 0.00 0.00 0.00; O 147: -0.80 0.42 -0.34; Ga 32: -0.39 1.75 -1.72; Zn 63: -2.45 0.68 1.00; O 135: 0.31 2.85 -0.36; O 115: 0.59 0.43 2.91; In 12: 0.25 2.41 1.83; In 1: -2.35 -0.93 -1.99; O 129: 1.16 1.22 -2.76; O 137: 3.13 0.80 -0.81; O 126: -2.25 -0.79 2.36; O 104: -1.60 0.80 -2.91; O 162: -3.34 -0.70 -0.18; O 78: -1.78 2.32 1.91; Zn 52: -2.63 -2.15 1.06; Ga 39: -0.85 -0.69 3.48; O 133: 2.89 -2.19 -1.37; O 134: 0.31 -1.96 -3.34; Zn 57: 0.15 -0.06 -3.94; In 9: -1.14 -3.32 -2.01", "about_this_form": ["The perfect film here is a lower form of the cell, to which the search for this defect led, though the drawn atoms are the first form's.", "Its H is bonded as at charge +1, and metals nearby trap the two further electrons. Except in Ga-rich films with no In, such forms nearly always lie over their site's form at +1 in HSE06, even with the Fermi level at the conduction edge.", "The film doesn't go back once this defect is undone, so its changes include a lasting rearrangement."], "atoms": [{"line": "O 1s of atom 147", "is": "a hydroxyl's O", "neighbours_(and_how_many_O_each_metal_has)": "Ga at 1.96 Å (5 O), Zn at 2.15 Å (5 O), In at 2.63 Å (4 O); H at 0.965 Å", "from_the_defect_Å": 0.97, "in_the_perfect_film": "Ga at 1.80 Å (4 O), Zn at 1.91 Å (4 O), In at 2.08 Å (5 O)", "moved_from_there_Å": 1.02, "initial-state_shift_in_r²SCAN_eV": 0.88, "of_which_the_change_from_the_perfect_film_eV": 1.04, "shift_with_the_hole_eV": {"r²SCAN": 1.74, "LAK": 1.86, "HSE06": 1.76}}, {"line": "In 3d of atom 9", "is": "a metal with a share of the trapped electrons", "neighbours": "O at 2.09, 2.11, 2.18 and 2.39 Å; nearest metal In at 2.68 Å", "from_the_defect_Å": 4.05, "in_the_perfect_film": "O at 2.03, 2.07, 2.09, 2.18 and 2.21 Å; nearest metal Zn at 3.10 Å", "moved_from_there_Å": 0.13, "s_electrons_gained_in_r²SCAN": 0.13, "initial-state_shift_in_r²SCAN_eV": 0.06, "of_which_the_change_from_the_perfect_film_eV": 0.26, "shift_with_the_hole_eV": {"r²SCAN": -0.29, "LAK": -0.34, "HSE06": -0.34}}, {"line": "In 3d of atom 1", "is": "a metal with a share of the trapped electrons", "neighbours": "O at 2.08, 2.11, 2.12 and 2.63 Å; nearest metal In at 2.68 Å", "from_the_defect_Å": 3.21, "in_the_perfect_film": "O at 2.04, 2.05, 2.08, 2.09 and 2.32 Å; nearest metal Zn at 2.94 Å", "moved_from_there_Å": 0.71, "s_electrons_gained_in_r²SCAN": 0.11, "initial-state_shift_in_r²SCAN_eV": -0.01, "of_which_the_change_from_the_perfect_film_eV": 0.45, "shift_with_the_hole_eV": {"r²SCAN": -0.38, "LAK": -0.43, "HSE06": -0.44}}], "other_atoms_within_4_Å": {"columns": "the atom (and its neighbours), its distance from the defect in Å, its initial-state shift in r²SCAN, and the change in that from the perfect film, in eV", "rows": ["Ga 32 (5 O, was 4 O) 2.48 0.39 0.24", "Zn 63 (5 O, was 4 O) 2.74 -0.53 -0.31", "O 135 (InGa2) 2.89 0.23 -0.01", "O 115 (InGa2) 3.00 0.51 0.03", "In 12 (5 O) 3.04 0.17 0.04", "O 129 (Ga3Zn) 3.23 0.28 0.11", "O 137 (In2Ga) 3.33 -0.10 0.02", "O 126 (GaZn2) 3.36 -0.30 -0.23", "O 104 (In2GaZn, was In2Zn) 3.42 0.13 0.76", "O 162 (InZn3, was In2Zn) 3.42 -0.28 -0.04", "O 78 (InGaZn) 3.49 -0.02 -0.16", "Zn 52 (4 O) 3.56 0.27 0.47", "Ga 39 (4 O) 3.65 -0.16 -0.06", "O 133 (InGa2) 3.87 0.41 -0.04", "O 134 (In2GaZn) 3.89 0.13 -0.16", "Zn 57 (5 O) 3.94 0.44 0.55"]}, "initial-state_shifts_in_r²SCAN_of_the_cell's_95_O_other_than_a_hydroxyl's": {"mean_change_from_the_perfect_film_of_the_10_within_4_Å_eV": 0.03, "greatest_eV": {"here": 0.95, "at_the_same_sites_in_the_perfect_film": 0.89}, "number_over_+0.8_eV": {"here": 1, "at_the_same_sites_in_the_perfect_film": 1}}, "rough_addition_to_the_shifts_beside_the_defect_if_it_were_alone,_with_no_background_or_free_carriers,_as_a_point_charge_in_the_film's_calculated_static_permittivity_eV": -0.2, "mean_seconds_for_one_hole_on_16_vCPUs,_with_the_last_two_starting_from_r²SCAN's_orbitals": {"the start in PBEsol": 203, "r²SCAN": 386, "LAK": 431, "HSE06": 2418}, "run_times": ["r²SCAN ground state, with core levels and field gradients, in VASP, 2 runs (168 to 169 atoms): 503 to 527 s each on 16 vCPUs (Intel Xeon).", "single points with a core hole in r²SCAN, then LAK, then HSE06, in VASP, 3 runs (169 atoms): 2,858 to 3,899 s each on 16 vCPUs (AMD EPYC).", "LAK ground state, with core levels and field gradients, in VASP (169 atoms): 1,540 s on 16 vCPUs (Intel Xeon).", "HSE06 ground state, with core levels and field gradients, in VASP (169 atoms): 3,520 s on 16 vCPUs (AMD EPYC)."]}